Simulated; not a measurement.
{"formula": "ScRu", "space_group": "Pm-3m", "property": "relaxed structure and ground state", "method": {"name": "r²SCAN", "program": "ABINIT 10.8.3", "in_general": "The crystal is relaxed with density functional theory in ABINIT, a plane-wave PAW code, using r²SCAN, a meta-GGA functional, with spin. DFT starts from a learned potential's guess (PET-MAD or PET-OMat) where that lies near the starting structure, and from the starting structure too where the guess goes far. A few collinear magnetic orders are tried wherever a moment survives, and the relaxation keeps the starting symmetry unless such an order lowers it. All this is at 0 K, for perfectly ordered crystals, without zero-point energy, spin–orbit coupling, a Hubbard U or long-range dispersion forces. ABINIT's PAW files are the JTH set, which was made with PBE."}, "structure": {"cell": {"a": 3.197}, "sites": [["Sc", "1a", 0, 0, 0], ["Ru", "1b", 0.5, 0.5, 0.5]], "relaxed_in": "r²SCAN", "starting_structure": "a measured one from the Crystallography Open Database", "before_relaxation": {"space_group": "Pm-3m", "cell": {"a": 3.203}, "sites": [["Sc", "1a", 0, 0, 0], ["Ru", "1b", 0.5, 0.5, 0.5]]}}, "values": {"volume_Å3_per_atom": 16.33, "density_g_per_cm3": 7.42, "formation_energy_eV_per_atom": -0.573, "band_gap_eV": 0.0, "magnetic_order": "none"}, "measured": ["Measured at an unlisted temperature: a = 3.203 Å (Transactions of the Metallurgical Society of AIME 224, 1082, 1962; COD 1523180). The relaxed volume is 0.6% smaller."], "notes_on_the_results": {"notes": ["Relaxed ScRu: space group Pm-3m, 2 atoms in the primitive cell, 16.33 Å³ per atom, 7.42 g/cm³", "Neighbours: Sc has 8 Ru at 2.77 Å and 6 Sc at 3.20 Å. Ru has 8 Sc at 2.77 Å and 6 Ru at 3.20 Å.", "Formation energy: −0.573 eV per atom, from hcp Sc (space group P6_3/mmc, ferromagnetic in r²SCAN, unlike the real metal; the moments lower it by about 40 meV per atom) and hcp Ru (space group P6_3/mmc).", "Magnetism: no moments. No lower state came from starting with parallel spins.", "Band gap (r²SCAN): none, so it is a metal. The density of states at the Fermi level, averaged over about 0.1 eV, is 0.73 per eV per atom."]}, "run_times": {"this_calculation": ["ABINIT, r²SCAN single point, 3 runs (2 atoms, light settings): from 33 s (1,372 k-points) to 75 s (1,372 k-points, spin-polarised) on 16 vCPUs (AMD EPYC), summing to 2.6 min.", "The learned potential PET-OMat, finite-difference Hessian to precondition DFT's relaxation, 2 runs (2 atoms): 11 to 15 s each on 4 vCPUs (AMD EPYC).", "ABINIT, r²SCAN relaxation, 2 runs (2 atoms, 2 steps): 63 s (1,458 k-points) and 77 s (3,456 k-points) on 16 vCPUs (AMD EPYC).", "ABINIT, r²SCAN single point with band energies (2 atoms, 1,372 k-points, bands at 140 k-points): 44 s on 16 vCPUs (AMD EPYC).", "Together these used 93 vCPU-minutes."]}}